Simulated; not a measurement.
{"formula": "NaAg(CN)2", "space_group": "C2/c", "property": "large polarons", "method": {"name": "r²SCAN, by Fröhlich's model and Feynman's solution of it, from the band masses, the Born charges and the vibrations at Γ", "program": "dft", "known_error": "In our tests on six simple semiconductors and halides, the electrons' coupling lay within 20% of the value that follows from measurements in five (listed by Devreese, arXiv:cond-mat/0004497) and was half of it in CuCl (whose measured phonon we took from memory), and holes, edges of d or f bands and compounds of Pb, Bi or Po weren't tested."}, "notes": ["Masses are in electron masses, at the polar phonons' energy from each band edge, and α is the Fröhlich coupling. The model leaves out short-range forces, which can trap a carrier whatever its α.", "Here k is in the reciprocal vectors of the cell that is given.", "The remaining notes are on the crystal's structure and ground state.", "The gap in r²SCAN is typically 20 to 30% too narrow, by our tests."], "caution": "Some of these results are doubtful; see the notes after them.", "structure": {"cell": {"a": 6.307, "b": 3.614, "c": 18.073, "beta": 86.91}, "sites": [["Na", "4e", 0, 0.642, 0.25], ["Ag", "4c", 0.25, 0.25, 0], ["C", "8f", 0.2031, 0.1758, 0.1113], ["N", "8f", 0.1781, 0.1378, 0.175]], "relaxed_in": "r²SCAN", "starting_structure": "a measured one from the Crystallography Open Database"}, "values": {"electron_frohlich_coupling": null, "electron_polaron_binding_meV": null, "electron_polaron_mass_m_e": null, "hole_frohlich_coupling": null, "hole_polaron_binding_meV": null, "hole_polaron_mass_m_e": null, "mean_longitudinal_polar_phonon_meV": 26}, "ground_state": {"method": "r²SCAN", "program": "dft", "energy_above_hull_meV_per_atom": 230, "magnetic_order": "none"}, "notes_on_the_results": {"notes": ["ε∞ is 2.97 and ε₀ is 4.74, and 1/ε∞ − 1/ε₀, as a mean over directions, is 0.126. The longitudinal polar modes that screen most lie between 7 and 30 meV. One mean stands for them only roughly.", "Electrons, at the zone-boundary point k = (0.5, 0.5, 0.5): the conductivity mass is 0.60, and α uses ⟨√m⟩² = 0.68. Summed over the polar modes, α is 2.42, and with a mean phonon of 26 meV the length √(ħ/2mω) is 14.5 Å. The polaron is bound by 66.2 meV, and its mass is 1.1. With the band's anisotropy, the coupling is taken to add to the polaron's mass as α = 2.91 would in a round band. By direction and band, the masses run from about 0.31 to 1.5 or more, so one mass stands for them only roughly. None of these numbers for the electrons counts as a value, since in r²SCAN another valley at the zone-boundary point k = (1, 0, 0), or a flat stretch of the band, lies within 0.05 eV of their edge, and the model leaves that out.", "Holes, at a point near k = (0, 0.66, 0): their bands are flat in some direction, so they have no mass, and the model doesn't apply.", "The lowest vibration at Γ, at 7 cm⁻¹, is too near zero to tell whether the crystal would distort.", "The remaining notes are on the crystal's structure and ground state.", "The crystal's relaxation moved far from the starting structure."]}, "run_times": {"this_property": ["r²SCAN DFPT Γ-point phonons, permittivity and Born charges with their ground state (12 atoms, 80 k-points, further k-points of its own for the field's response): 54 s on 16 vCPUs (Intel Xeon).", "r²SCAN single point with band energies, 2 runs (12 atoms, 60 k-points): 10 s (bands at 197 k-points) and 20 s (bands at 189 k-points) on 16 vCPUs (Intel Xeon).", "r²SCAN single point with band energies, 6 runs (12 atoms, 60 k-points): from 10 s (bands at 1 k-point) to 17 s (bands at 30 k-points) on 4 vCPUs (Intel Xeon), summing to 83 s.", "Together these used 28 vCPU-minutes."]}}